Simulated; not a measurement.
{"formula": "Cd2SnSiP4", "space_group": "I-4", "property": "point defect", "of": {"defect": "O on P's site"}, "method": {"name": "HSE06 supercell at one k-point, with the atoms held where r²SCAN left them after a search in PBEsol, and corrected for its size", "program": "VASP 6.6.1, with our DFT code for the band gap and the permittivities, and pydefect 0.10.1 for the correction", "known_error": "Twenty donors' levels were 0.13 eV from measured ones on average, but the eight deeper than 0.1 eV were 0.3 off and the worst 1.2."}, "notes": ["Charges from +1 to −1 were calculated, in a supercell of 48 atoms whose images lie 10.7 Å apart. There, at one mean-value k-point, away from Γ, VASP relaxed twelve defect structures with PBEsol, and then, with r²SCAN, the best at each charge that the defect held. A relaxation stops, often at its first step in the second functional, once it is predicted to gain under 4 meV more in the first or 8 meV in the second, and that gain is counted. One that runs out of steps may have up to 50 meV left. The size correction (after Kumagai and Oba) uses a static permittivity of 12.7 to 13.0 by axis.", "VASP then ran HSE06 on four of the defect's structures and on the perfect cell, with the atoms held. Those are the states that were stable in r²SCAN or might become so, and the hybrid hasn't tested any other charge. The valence-band top is the perfect cell's highest level, moved by r²SCAN's step from its k-point to the true top, and the gap of 2.0 eV is HSE06's by our DFT code. These values leave out spin–orbit coupling, which hardly changes the ground state's gap.", "Only the nearest neighbours are listed, so longer bonds may be left out.", "The remaining notes are on the crystal's structure and ground state.", "The gap in r²SCAN is typically 20 to 30% too narrow, by our tests."], "structure": {"cell": {"a": 5.81, "c": 11.054}, "sites": [["Cd", "2a", 0, 0, 0], ["Cd", "2c", 0, 0.5, 0.25], ["Sn", "2b", 0, 0, 0.5], ["Si", "2d", 0, 0.5, 0.75], ["P", "8g", 0.2231, 0.2709, 0.6338]], "relaxed_in": "r²SCAN", "starting_structure": "a calculated one, made by putting other elements into a structure from the Materials Project or the Crystallography Open Database and relaxing it with the learned potential PET-OMat"}, "values": {"host_band_gap_eV": 1.95, "stable_charges": [1, -1], "transition_levels": [{"charges": "+1/-1", "above_valence_band_eV": 1.08, "below_conduction_band_eV": 0.87}]}, "ground_state": {"method": "r²SCAN", "program": "our DFT code", "energy_above_hull_meV_per_atom": 4, "magnetic_order": "none"}, "notes_on_the_results": {"notes": ["As the Fermi level rises through the gap, the defect's charge goes from +1 to −1. (+1/−1) lies 1.08 eV above the valence-band top and 0.87 eV below the conduction-band bottom. It takes more than one electron at once (negative U), and there the charge 0 lies 0.11 eV higher.", "Counting from the valence-band top, the study from r²SCAN's energies, in the same gap, has (+1/−1) at 0.96 eV.", "At a charge of +1, it has 1 Si at 1.66 Å and 1 Sn at 2.12 Å, where P had 1 Si at 2.26 Å, 1 Sn at 2.52 Å and 2 Cd at 2.56 to 2.59 Å (of which 2 Cd are now 3.40 to 3.50 Å away), and lies 0.7 Å off the site. At a charge of −1, it has 1 Si at 1.63 Å and 2 Cd at 2.35 to 2.40 Å, where P had 1 Si at 2.26 Å, 1 Sn at 2.52 Å and 2 Cd at 2.56 to 2.59 Å (of which 1 Sn is now 2.99 Å away), and lies 0.8 Å off the site."]}, "run_times": {"this_property": ["Our DFT code, r²SCAN single point (8 atoms, 4×4×4 k-mesh): 9 s on 4 vCPUs (AMD EPYC).", "Our DFT code, HSE06 single point with band energies (8 atoms, 4×4×4 k-mesh, bands at 2 k-points): 47 s on 16 vCPUs (AMD EPYC).", "Our DFT code, r²SCAN single point with band energies (8 atoms, 5×5×5 k-mesh, bands at 4 k-points): 9 s on 4 vCPUs (AMD EPYC).", "Our DFT code, r²SCAN DFPT Γ-point phonons, permittivity and Born charges with their ground state (8 atoms, 75 k-points, 7×7×7 k-mesh for the density and further k-points of its own for the field's response): 45 s on 16 vCPUs (AMD EPYC).", "pydefect, finite-size charge corrections, 19 runs: 2 to 3 s each on 4 vCPUs (AMD EPYC), summing to 51 s.", "Its runs, timed or not, include those on the perfect crystal, and the semilocal search for the defect's structures."]}}